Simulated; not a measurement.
{"formula": "Y3SbO3", "space_group": "C2/m", "property": "relaxed structure and formation energy", "method": {"name": "r²SCAN", "program": "dft", "known_error": "On oxides and halides in our tests, it missed measured formation enthalpies by 0.07 eV per atom and volumes by 1% on average. Its competing phases and elements may have used one too. Put on one zero, their energies agreed within 0.13 meV per atom in nine of ten, but about one magnetic run in fifty ended in another state."}, "notes": ["A learned potential took the relaxation's first steps, and DFT finished it. No distortion of lower symmetry was looked for, except any that an order of spins or orbitals brings, so the crystal may be unstable against one.", "The values with spin–orbit coupling rest on a further run, with no atom moved. All the others leave it out.", "The hull is built from a list of measured and predicted phases of these elements, in the same method. Most of those were relaxed by a learned potential and then loosely by DFT, which in a few left the potential's cell as it was.", "In our tests the cohesive energies of 22 transition metals missed by 0.4 eV per atom on average, and a compound carries its elements' errors in proportion.", "A label such as Y1 counts that element's sites, in the structure's order.", "The formation energy is relative to hcp Y (ferromagnetic in r²SCAN, unlike the real metal; the moments lower that metal by about 40 meV per Y atom), rhombohedral Sb and O₂ molecules.", "Our list of phases has no other structure of this formula, so none was compared."], "values": {"formation_energy_eV_per_atom": -3.127, "energy_above_hull_meV_per_atom": 39, "cohesive_energy_eV_per_atom": 6.47, "band_gap_eV": 0.7, "gap_is_direct": false, "least_direct_gap_eV": 1.2, "density_g_per_cm3": 5.59, "volume_Å3_per_atom": 18.52, "magnetic_order": "none", "formation_energy_with_spin_orbit_eV_per_atom": -3.127, "band_gap_with_spin_orbit_eV": 0.7, "least_direct_gap_with_spin_orbit_eV": 1.2, "dimensions_of_bonding": 3, "is_polar": false, "nearest_neighbours_Å": {"Y–O": 2.19, "Y–Sb": 3.17}, "neighbours": {"Y1": "4 O (2 at 2.24, 1 at 2.26 and 1 at 2.65 Å) and 4 Sb (2 at 3.36 and 2 at 3.41 Å)", "Y2": "4 O (1 at 2.20, 2 at 2.26 and 1 at 2.41 Å) and 2 Sb at 3.17 Å [YO₄, with angles of 83, 99, 117 and 175°]", "Y3": "4 O (1 at 2.19, 2 at 2.25 and 1 at 2.29 Å) and 2 Sb at 3.22 Å [YO₄, with angles of 84, 102, 118 and 168°]", "Sb": "8 Y at 3.17 to 3.41 Å", "O1": "4 Y (1 at 2.20, 2 at 2.25 and 1 at 2.65 Å)", "O2": "4 Y (1 at 2.19, 2 at 2.24 and 1 at 2.26 Å)", "O3": "4 Y (2 at 2.26, 1 at 2.29 and 1 at 2.41 Å)"}, "shortest_distances_of_other_pairs_Å": {"Y–Y": 3.49, "Sb–Sb": 3.86}, "lowest_mixture_of_other_formulas": [{"formula": "Y2O3", "space_group": "Ia-3", "share_of_atoms": 0.714, "formation_energy_eV_per_atom": -3.871, "structure_is_from": "the Materials Project"}, {"formula": "YSb", "space_group": "Fm-3m", "share_of_atoms": 0.286, "formation_energy_eV_per_atom": -1.399, "structure_is_from": "the Materials Project"}], "energy_above_that_mixture_meV_per_atom": 39}, "structure": {"cell": {"a": 13.067, "b": 3.856, "c": 11.702, "beta": 118.43}, "sites": [["Y", "4i", 0.1204, 0, 0.4419], ["Y", "4i", 0.1285, 0, 0.9009], ["Y", "4i", 0.3431, 0, 0.793], ["Sb", "4i", 0.3813, 0, 0.3189], ["O", "4i", 0.0629, 0, 0.1924], ["O", "4i", 0.3108, 0, 0.5913], ["O", "4i", 0.3363, 0, 0.9851]], "relaxed_in": "r²SCAN", "before_relaxation": {"source": "a guess, made by putting other elements into another crystal's structure, and relaxing or resizing it with learned potentials", "space_group": "C2/m", "cell": {"a": 13.084, "b": 3.862, "c": 11.698, "beta": 118.42}, "sites": [["Y", "4i", 0.1209, 0, 0.4403], ["Y", "4i", 0.1285, 0, 0.9014], ["Y", "4i", 0.3433, 0, 0.792], ["Sb", "4i", 0.3799, 0, 0.3176], ["O", "4i", 0.0636, 0, 0.1982], ["O", "4i", 0.3108, 0, 0.5903], ["O", "4i", 0.3355, 0, 0.984]]}}, "notes_on_the_results": {"notes": ["Through its 4 O, Y1 shares edges with 4 Y, and corners with 4 Y (Y–O–Y 102 to 119°). Through their 4 O, Y2 and Y3 each share edges with 2 Y, and corners with 8 Y (Y–O–Y 99 to 119°). That count leaves out Sb.", "The relaxed crystal is itself among the listed phases, one built by analogy with a form of La₃SbO₃.", "No moments survive from a start with parallel spins.", "The band gap is indirect, from the zone-boundary point k = (0, 0, 0.5) to a point near k = (1, 0.33, 0). The least direct gap lies at a point near k = (0.83, 0, −0.83). Here k is in the reciprocal axes of the conventional cell.", "At its size, the gap in r²SCAN is typically 20 to 40% too narrow, by our tests, and can be under half the real one."]}, "run_times": {"relaxation_and_ground_state": ["The learned potential PET-MAD, first guess at the structure, which DFT may not use (14 atoms): 23 s on 4 vCPUs (Intel Xeon).", "r²SCAN single point, 2 runs (14 atoms): 7 s (54 k-points) and 15 s (36 k-points, spin-polarised) on 4 vCPUs (AMD EPYC).", "r²SCAN single point (14 atoms, 160 k-points): 9 s on 16 vCPUs (AMD EPYC).", "r²SCAN relaxation (14 atoms, 80 k-points, 6 steps): 15 s on 16 vCPUs (AMD EPYC).", "r²SCAN single point with band energies, 2 runs (14 atoms, 108 k-points): 7 s (bands at 41 k-points) and 11 s (bands at 157 k-points) on 16 vCPUs (AMD EPYC).", "r²SCAN+SOC single point with band energies (14 atoms, 54 k-points, bands at 13 k-points): 11 s on 16 vCPUs (AMD EPYC).", "Together these used 17 vCPU-minutes."]}}